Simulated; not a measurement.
{"formula": "Sr4ZrTi3O12", "space_group": "P4/mmm", "property": "surface energy and band edges", "of": {"face": "(1 0 0)", "terminations": ["Sr4O4, with ZrTi3O8 at 1.99 Å beneath it as cut", "ZrTi3O8, with Sr4O4 at 1.99 Å beneath it as cut"]}, "method": {"name": "r²SCAN on a slab, with HSE06 for the band edges that are marked so", "program": "dft", "known_error": "In our tests on ten faces, ionisation energies were on average 0.4 eV off in HSE06 and 0.8 in r²SCAN, and up to 1.1 and 1.7 too low (MgO), and seven faces' affinities 0.3 and 0.4 eV off on average, and up to 0.9 and 1.2; the surface energy is untested."}, "notes": ["The band edges are the crystal's own, and leave out the face's states in the gap, which either side may hold.", "The cut breaks 25.4 Sr–O (2.75 to 2.93 Å), 4.8 Ti–O (1.99 Å) and 1.6 Zr–O (1.99 Å) bonds per nm², for the two new faces together.", "The slab's two sides differ, so its energy and stress are their means, and any pair of numbers is in the order of the terminations.", "The slab is bare and stoichiometric. A learned potential (PET-OMat) chose its cut and starting positions, from which r²SCAN relaxed it, with its middle held. A reconstruction may have been missed.", "The remaining notes are on the crystal's structure and ground state.", "The gap in r²SCAN is typically 20 to 30% too narrow, by our tests."], "caution": "Some of these results are doubtful; see the notes after them.", "structure": {"cell": {"a": 3.984, "c": 15.821}, "sites": [["Sr", "2g", 0, 0, 0.1355], ["Sr", "2g", 0, 0, 0.3783], ["Zr", "1c", 0.5, 0.5, 0], ["Ti", "1d", 0.5, 0.5, 0.5], ["Ti", "2h", 0.5, 0.5, 0.2552], ["O", "2e", 0, 0.5, 0.5], ["O", "2f", 0, 0.5, 0], ["O", "2h", 0.5, 0.5, 0.134], ["O", "2h", 0.5, 0.5, 0.3779], ["O", "4i", 0, 0.5, 0.2555]], "relaxed_in": "r²SCAN", "starting_structure": "a calculated one from the Materials Project", "slab": {"atoms": 100, "thickness_A": 19.9, "surface_cell": {"a": 3.98, "b": 15.82, "gamma": 90.0}}}, "values": {"mean_surface_energy_J_per_m2": 1.11, "ionisation_energy_eV": [4.02, 6.47], "electron_affinity_eV": [1.79, 4.24], "ionisation_energy_hse06_eV": [4.7, 7.1], "electron_affinity_hse06_eV": [1.39, 3.78], "filled_surface_states_above_valence_top_eV": 1.0, "mean_tensile_surface_stress_averaged_over_directions_N_per_m": 2.0, "outer_atoms_move_out_from_slab_middle_A": [{"Sr": {"least": -0.33, "greatest": -0.17}, "O": {"least": -0.12, "greatest": 0.2}}, {"Zr": 0.18, "Ti": -0.24, "O": {"least": -0.21, "greatest": 0.56}}]}, "ground_state": {"method": "r²SCAN", "program": "dft", "energy_above_hull_meV_per_atom": 34, "magnetic_order": "none"}, "notes_on_the_results": {"notes": ["Relaxed in a learned potential, the crystal itself gains a little by distorting, which may have lowered this surface energy by up to 0.09 J/m².", "The remaining notes are on the crystal's structure and ground state.", "Another structure of this formula, one from the Materials Project in space group Pmmm, lies 8 meV per atom below the crystal."]}, "run_times": {"this_property": ["The learned potential PET-OMat, first guess at the structure, which DFT may not use (20 atoms): 13 s on 4 vCPUs (AMD EPYC).", "The learned potential PET-OMat, screening and relaxations of candidate slabs, 3 runs (at most 128 atoms): from 2.0 min (1 face) to 13 min (14 faces) on 16 vCPUs (AMD EPYC), summing to 21 min.", "r²SCAN single point, 12 runs: from 16 s (20 atoms, 72 k-points) to 66 s (40 atoms, 36 k-points, cell with vacuum) on 4 vCPUs (Intel Xeon), summing to 7.3 min.", "r²SCAN single point, 10 runs: from 9 s (40 atoms, 42 k-points) to 2.8 min (200 atoms, 6 k-points, cell with vacuum) on 16 vCPUs (AMD EPYC), summing to 12 min.", "r²SCAN relaxation in a fixed cell, 2 runs (20 atoms, 25 k-points, cell with vacuum): 24 s (5 steps) and 27 s (6 steps) on 4 vCPUs (Intel Xeon).", "r²SCAN relaxation in a fixed cell, 8 runs (cell with vacuum): from 13 s (40 atoms, 25 k-points, 6 steps) to 3.8 min (200 atoms, 3 k-points, 13 steps) on 16 vCPUs, summing to 9.4 min.", "r²SCAN single point with band energies, 5 runs (cell with vacuum): from 19 s (40 atoms, 36 k-points, bands at 23 k-points) to 6.3 min (200 atoms, 6 k-points, bands at 17 k-points) on 16 vCPUs (AMD EPYC), summing to 11 min.", "r²SCAN single point with band energies (20 atoms, 36 k-points, bands at 1 k-point): 11 s on 4 vCPUs (Intel Xeon).", "HSE06 single point with band energies (20 atoms, 36 k-points, bands at 1 k-point): 8 s on 16 vCPUs (AMD EPYC).", "HSE06 single point, 3 runs (cell with vacuum): from 16 s (20 atoms, 16 k-points) to 84 s (60 atoms, 4 k-points) on 16 vCPUs (AMD EPYC), summing to 2.1 min.", "Together these used 15 vCPU-hours.", "These runs were for 5 cuts of its faces together."]}}